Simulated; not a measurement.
{"formula": "BiZnO3", "space_group": "R3", "property": "infrared spectrum", "method": {"name": "r²SCAN, from the harmonic vibrations at Γ and the Born charges", "program": "dft", "known_error": "In our tests of r²SCAN on 200 measured infrared and Raman lines of 41 crystals, half of the frequencies were within 1.6% and nine in ten within 7%, soft ones worst, but no intensity was compared with a measurement."}, "notes": ["By symmetry, the optical modes are 9A + 9E, seen in both Raman and infrared spectra.", "Only a few kinds of bond are examined in naming a mode's motion, so it may also stretch others.", "The lines are at their harmonic, transverse frequencies. Stability away from Γ wasn't calculated. Intensities are areas, averaged over directions and for a mole of the formula as it's written. A relative one has the largest as 100. Brackets give the direction of the field that is absorbed. Only the main shares of the kinetic energy are given.", "r²SCAN can greatly overstate the polar distortion of a salt of Pb or Bi, and the frequencies and the static permittivity may then be well off.", "The values leave out spin–orbit coupling.", "The remaining notes are on the crystal's structure and ground state.", "The gap of an oxide of Zn, Cd, In or tetravalent Sn in r²SCAN is often half the real one."], "caution": "The crystal's structure or ground state is in some doubt; see the notes after the results.", "values": {"infrared_active_lines": 18, "strongest_line_cm-1": 244, "its_intensity_km_per_mol": 1155, "total_intensity_km_per_mol": 4050, "highest_polar_longitudinal_frequency_cm-1": 587, "lines": [{"frequency_cm-1": 93, "symmetry": "A (∥ c)", "relative_intensity": 1, "raman_active": true, "kinetic_energy": "Bi 82%"}, {"frequency_cm-1": 118, "symmetry": "E (⊥ c)", "relative_intensity": 11, "raman_active": true, "kinetic_energy": "Bi 53%, Zn 38%"}, {"frequency_cm-1": 139, "symmetry": "A (∥ c)", "relative_intensity": 0, "raman_active": true, "kinetic_energy": "Zn 87%"}, {"frequency_cm-1": 142, "symmetry": "E (⊥ c)", "relative_intensity": 9, "raman_active": true, "kinetic_energy": "Zn 57%, Bi 35%"}, {"frequency_cm-1": 171, "symmetry": "A (∥ c)", "relative_intensity": 36, "raman_active": true, "kinetic_energy": "Zn 70%, O 24%", "motion": "stretches Zn–O"}, {"frequency_cm-1": 172, "symmetry": "E (⊥ c)", "relative_intensity": 10, "raman_active": true, "kinetic_energy": "O 45%, Zn 39%, Bi 16%", "motion": "stretches Zn–O"}, {"frequency_cm-1": 207, "symmetry": "E (⊥ c)", "relative_intensity": 37, "raman_active": true, "kinetic_energy": "O 64%, Zn 35%"}, {"frequency_cm-1": 244, "symmetry": "E (⊥ c)", "relative_intensity": 100, "raman_active": true, "kinetic_energy": "O 71%, Bi 22%"}, {"frequency_cm-1": 257, "symmetry": "A (∥ c)", "relative_intensity": 30, "raman_active": true, "kinetic_energy": "O 64%, Bi 28%"}, {"frequency_cm-1": 291, "symmetry": "A (∥ c)", "relative_intensity": 2, "raman_active": true, "kinetic_energy": "O 99%", "motion": "stretches Bi–O"}, {"frequency_cm-1": 292, "symmetry": "E (⊥ c)", "relative_intensity": 34, "raman_active": true, "kinetic_energy": "O 97%", "motion": "stretches Bi–O and Zn–O"}, {"frequency_cm-1": 338, "symmetry": "A (∥ c)", "relative_intensity": 5, "raman_active": true, "kinetic_energy": "O 98%", "motion": "stretches Zn–O"}, {"frequency_cm-1": 385, "symmetry": "E (⊥ c)", "relative_intensity": 27, "raman_active": true, "kinetic_energy": "O 98%", "motion": "stretches Bi–O"}, {"frequency_cm-1": 439, "symmetry": "E (⊥ c)", "relative_intensity": 12, "raman_active": true, "kinetic_energy": "O 97%", "motion": "stretches Bi–O and Zn–O"}, {"frequency_cm-1": 443, "symmetry": "A (∥ c)", "relative_intensity": 10, "raman_active": true, "kinetic_energy": "O 98%", "motion": "stretches Bi–O"}, {"frequency_cm-1": 510, "symmetry": "A (∥ c)", "relative_intensity": 7, "raman_active": true, "kinetic_energy": "O 98%", "motion": "stretches Bi–O and Zn–O"}, {"frequency_cm-1": 523, "symmetry": "E (⊥ c)", "relative_intensity": 16, "raman_active": true, "kinetic_energy": "O 97%", "motion": "stretches Bi–O and Zn–O"}, {"frequency_cm-1": 579, "symmetry": "A (∥ c)", "relative_intensity": 2, "raman_active": true, "kinetic_energy": "O 99%", "motion": "stretches Bi–O and Zn–O"}]}, "structure": {"cell": {"a": 5.568, "c": 14.167}, "sites": [["Bi", "3a", 0, 0, 0], ["Bi", "3a", 0, 0, 0.2759], ["Zn", "3a", 0, 0, 0.4895], ["Zn", "3a", 0, 0, 0.771], ["O", "9b", 0.0138, 0.3126, 0.8756], ["O", "9b", 0.0292, 0.6181, 0.0458]], "relaxed_in": "r²SCAN", "starting_structure": "a calculated one from the Alexandria database"}, "ground_state": {"method": "r²SCAN", "program": "dft", "energy_above_hull_meV_per_atom": 116, "magnetic_order": "none"}, "notes_on_the_results": {"notes": ["The Born charges, as means over directions and each element's atoms, are 4.58 for Bi, 2.66 for Zn and −2.41 for O. A line's dipole needn't follow from the mean Born charges, since their principal values run from 3.15 to 5.33 for Bi and from −3.33 to −1.50 for O.", "The remaining notes are on the crystal's structure and ground state.", "Another structure of this formula, one from the Materials Project in space group P2_1/c, lies 21 meV per atom below the crystal."]}, "run_times": {"this_property": ["r²SCAN DFPT Γ-point phonons, permittivity and Born charges with their ground state (10 atoms, 6×6×6 k-mesh, further k-points of its own for the field's response): 31 s on 16 vCPUs (AMD EPYC)."]}}